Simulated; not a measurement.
{"formula": "Ba2Sr5Au4", "space_group": "C2/m", "property": "plasma frequency and Fermi velocity", "method": {"name": "r²SCAN", "program": "The DFT code and BoltzTraP2 26.3.1", "known_error": "In our tests on 28 metals, its plasma frequencies missed the measured ones by 13% in the median and were mostly too high, most of all in the magnets Fe and FeSn, at 1.7 and 2.6 times the measured."}, "notes": ["BoltzTraP2 interpolated the bands from 3032 irreducible k-points. The sums over the Fermi surface are at 300 K, without spin–orbit coupling. The plasma frequency is Drude's, unscreened. All electrons are taken to have one mean free path λ, which isn't calculated. Correlations that make electrons heavier are left out."], "values": {"plasma_frequency_eV": 2.1, "rms_fermi_velocity_1e5_m_per_s": 3.38, "resistivity_times_mean_free_path_1e-16_ohm_m2": 40.8, "lowest_plasma_frequency_eV": 1.99, "highest_plasma_frequency_eV": 2.28, "resistivity_times_mean_free_path_along_best_axis_1e-16_ohm_m2": 35.2, "resistivity_times_mean_free_path_along_worst_axis_1e-16_ohm_m2": 46.6}, "structure": {"cell": {"a": 19.779, "b": 4.487, "c": 11.01, "beta": 123.69}, "sites": [["Ba", "4i", 0.0448, 0, 0.3846], ["Sr", "2a", 0, 0, 0], ["Sr", "4i", 0.2521, 0, 0.3333], ["Sr", "4i", 0.344, 0, 0.048], ["Au", "4i", 0.1599, 0, 0.7514], ["Au", "4i", 0.3877, 0, 0.7495]], "relaxed_in": "r²SCAN", "starting_structure": "a calculated one from the Alexandria database"}, "ground_state": {"method": "r²SCAN", "program": "dft", "energy_above_hull_meV_per_atom": 29, "magnetic_order": "none"}, "notes_on_the_results": {"notes": ["The plasma frequency is 2.28 eV normal to the bc plane, 2.02 along c and 1.99 along b, with a root mean square of 2.10. On their own k-mesh, these sums have 0.55 states per eV and atom at the Fermi level.", "The resistivity times λ is 35.2 × 10⁻¹⁶ Ω m² at 6° from the normal to the bc plane, 42.3 along b and 46.6 at 6° from c, with a harmonic mean of 40.8."]}, "run_times": {"this_property": ["r²SCAN single point with band energies, 10 runs (11 atoms, 120 k-points): from 18 s (bands at 62 k-points) to 83 s (bands at 1,516 k-points) on 16 vCPUs (AMD EPYC), summing to 7.1 min.", "BoltzTraP2, band interpolation and Boltzmann transport, 5 runs (11 atoms, 7 bands): from 2 s (457 irreducible k-points) to 60 s (3,032 irreducible k-points) on 4 vCPUs (AMD EPYC), summing to 74 s.", "Together these used 2.0 vCPU-hours."]}}